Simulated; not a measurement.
{"formula": "Sr2ZnGe2O7", "space_group": "P-42_1m", "property": "relaxed structure and formation energy", "method": {"name": "r²SCAN", "program": "dft", "known_error": "On oxides and halides in our tests, it missed measured formation enthalpies by 0.07 eV per atom and volumes by 1% on average. Its competing phases and elements may have used any of our builds. Put on one zero, their energies agreed within 0.13 meV per atom in nine of ten, but about one magnetic run in fifty ended in another state."}, "notes": ["A learned potential took the relaxation's first steps, and DFT finished it. No distortion of lower symmetry was looked for, except any that an order of spins or orbitals brings, so the crystal may be unstable against one.", "The hull is built from a list of measured and predicted phases of these elements, in the same method. Most of those were relaxed by a learned potential and then loosely by DFT, which in a few left the potential's cell as it was.", "A label such as O1 counts that element's sites, in the structure's order.", "The formation energy is relative to fcc Sr (ferromagnetic in r²SCAN, unlike the real metal; the moments lower that metal by about 8 meV per Sr atom), hcp Zn, diamond Ge and O₂ molecules.", "Our list of phases has no other structure of this formula, so none was compared.", "The gap in r²SCAN is typically 20 to 30% too narrow, by our tests."], "values": {"formation_energy_eV_per_atom": -2.393, "energy_above_hull_meV_per_atom": 0, "cohesive_energy_eV_per_atom": 5.12, "band_gap_eV": 3.77, "gap_is_direct": false, "least_direct_gap_eV": 3.8, "density_g_per_cm3": 4.67, "volume_Å3_per_atom": 14.76, "magnetic_order": "none", "dimensions_of_bonding": 3, "is_polar": false, "nearest_neighbours_Å": {"Ge–O": 1.72, "Zn–O": 1.95, "Sr–O": 2.57}, "neighbours": {"Sr": "8 O at 2.57 to 2.87 Å", "Zn": "4 O at 1.95 Å [ZnO₄ tetrahedron]", "Ge": "4 O (1 at 1.72, 2 at 1.76 and 1 at 1.79 Å) [GeO₄ tetrahedron, angles 99 to 120°]", "O1": "2 Ge at 1.79 Å (134° apart) and 2 Sr at 2.58 Å", "O2": "1 Ge at 1.72 Å and 3 Sr (1 at 2.58 and 2 at 2.74 Å)", "O3": "1 Ge at 1.76 Å, 1 Zn at 1.95 Å (Ge–O–Zn 116°) and 2 Sr at 2.57 and 2.87 Å"}, "shortest_distances_of_other_pairs_Å": {"Zn–Ge": 3.15, "Sr–Ge": 3.25, "Ge–Ge": 3.3, "Sr–Sr": 3.81}, "lowest_mixture_of_other_formulas": [{"formula": "SrGeO3", "space_group": "P-1", "share_of_atoms": 0.833, "formation_energy_eV_per_atom": -2.521, "structure_is_from": "the Materials Project"}, {"formula": "ZnO", "space_group": "P6_3mc", "share_of_atoms": 0.167, "formation_energy_eV_per_atom": -1.636, "structure_is_from": "the Materials Project"}], "energy_above_that_mixture_meV_per_atom": -19}, "measured": ["Measured at an unlisted temperature: a = 8.153 Å and c = 5.327 Å (Endo et al., Inorganic Chemistry, 2012; COD 4328649). The relaxed volume is 0.1% larger. In the measured cell, the relaxed fractional coordinates put every atom within 0.03 Å of its measured place.", "Measured: band gap 4.31 eV (powder, 295 K, diffuse reflectance).", "Measured: volume 14.84 Å³/atom (diffraction).", "Measured: volume 14.75 Å³/atom (diffraction)."], "structure": {"cell": {"a": 8.153, "c": 5.33}, "sites": [["Sr", "4e", 0.1651, 0.6651, 0.4932], ["Zn", "2a", 0, 0, 0], ["Ge", "4e", 0.3569, 0.8569, 0.0474], ["O", "2c", 0, 0.5, 0.8199], ["O", "4e", 0.3616, 0.8616, 0.7245], ["O", "8f", 0.082, 0.1787, 0.7931]], "relaxed_in": "r²SCAN", "before_relaxation": {"source": "a measured one from the Crystallography Open Database", "space_group": "P-42_1m", "cell": {"a": 8.153, "c": 5.327}, "sites": [["Sr", "4e", 0.1658, 0.6658, 0.4937], ["Zn", "2a", 0, 0, 0], ["Ge", "4e", 0.3576, 0.8576, 0.0467], ["O", "2c", 0, 0.5, 0.8215], ["O", "4e", 0.361, 0.861, 0.726], ["O", "8f", 0.0819, 0.1799, 0.7968]]}}, "notes_on_the_results": {"notes": ["Through its 8 O, Sr shares a face with 1 Sr, edges with 4 Sr and 3 Ge, and corners with 4 Zn and 3 Ge. Through its 4 O, Zn shares corners with 8 Sr and 4 Ge. Through its 4 O, Ge shares edges with 3 Sr, and corners with 3 Sr, 2 Zn and 1 Ge (Ge–O–Ge 134°).", "The relaxed crystal is itself among the listed phases, one from the Materials Project, and the Materials Project or the COD lists a sample in its space group.", "No moments survive from a start with parallel spins.", "The band gap is indirect, from Z to Γ. The least direct gap lies at Γ."]}, "run_times": {"relaxation_and_ground_state": ["r²SCAN single point, 2 runs (24 atoms): 19 s (24 k-points, spin-polarised) and 34 s (175 k-points) on 4 vCPUs (AMD EPYC).", "r²SCAN relaxation (24 atoms, 24 k-points, 5 steps): 20 s on 4 vCPUs (AMD EPYC).", "r²SCAN single point with band energies (24 atoms, 24 k-points, bands at 39 k-points): 14 s on 16 vCPUs (AMD EPYC).", "r²SCAN single point with band energies (24 atoms, 24 k-points, bands at 6 k-points): 15 s on 4 vCPUs (AMD EPYC).", "Together these used 9.6 vCPU-minutes."]}}